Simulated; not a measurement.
{"formula": "LiTiCoH6", "space_group": "F-43m", "property": "orbital make-up of the electronic states", "method": {"name": "r²SCAN, with Löwdin's projections of the states", "program": "our DFT code", "known_error": "In our tests on 61 crystals, our DFT code and VASP agreed within 0.05 eV on a centre and 1 point on a share nine times in ten, but another choice of orbitals often changes a share by 10 to 60% of itself, and typically moves a centre by 0.1 eV, or by 0.3 for an early metal's d and 0.7 for a metal's p."}, "notes": ["Our DFT code projects the states on free atoms' orbitals, made orthogonal by Löwdin's method, and our own script averages over energy, so counts and shares are approximate.", "A shell's centre is the mean energy of the middle 80% of its filled states, over all its element's atoms, and its marks are the means around their 10% and 90% points. Its count includes its share of the bonds, so a formally empty shell has one too.", "Energies are from the valence-band top, and states are counted down to −12 eV, or −17 for Ti 3d. A shell may have gaps between its marks, so its centre is a mean and needn't be a level. Weight in a distant band can pull a mark far out, and the centre too.", "The shares of the highest filled and the lowest empty state are means over any states that are degenerate with them. Those within 0.3 eV can differ, since a flatter band nearby can outweigh that state.", "The rest of the states lies in shells that aren't named, such as most elements' outer s, or in no orbital, as between the atoms. Most metals' empty p shells aren't projected on, so their neighbours' counts and shares take in part of that weight.", "The remaining notes are on the crystal's structure and ground state.", "r²SCAN can choose the wrong magnetic order, or give one to a crystal that really has none.", "r²SCAN puts the magnetic metals Cr, Fe and Co too low in energy beside many of their compounds, so this crystal's energy above the hull may be too high."], "caution": "The crystal's structure or ground state is in some doubt; see the notes after the results.", "structure": {"cell": {"a": 6.21}, "sites": [["Li", "4a", 0, 0, 0], ["Ti", "4b", 0.5, 0.5, 0.5], ["Co", "4c", 0.25, 0.25, 0.25], ["H", "24g", 0.4989, 0.25, 0.25]], "relaxed_in": "r²SCAN", "starting_structure": "a calculated one, made by putting other elements into a structure from the Materials Project or the Crystallography Open Database and relaxing it with the learned potential PET-OMat"}, "values": {"filled_shells": {"Ti 3d": {"electrons_per_atom": 2.8, "centre_eV": -2.53, "lower_mark_eV": -6.3, "upper_mark_eV": -0.2}, "Co 3d": {"electrons_per_atom": 8.0, "centre_eV": -3.31, "lower_mark_eV": -5.9, "upper_mark_eV": -2.0}, "H 1s": {"electrons_per_atom": 1.3, "centre_eV": -5.84, "lower_mark_eV": -8.9, "upper_mark_eV": -4.0}}, "shares_within_0.3_eV_of_the_valence_band_top_percent": {"Ti 3d": 76, "Co 3d": 15, "H 1s": 7, "the rest": 2}, "shares_within_0.3_eV_of_the_conduction_band_bottom_percent": {"Ti 3d": 72, "Co 3d": 16, "H 1s": 8, "the rest": 5}, "shares_of_the_highest_filled_state_percent": {"Ti 3d": 79, "Co 3d": 13, "H 1s": 7, "the rest": 1}, "shares_of_the_lowest_empty_state_percent": {"Ti 3d": 87, "Co 3d": 6, "H 1s": 5, "the rest": 2}, "other_spins_edge_below_the_valence_band_top_eV": 2.45, "other_spins_edge_above_the_conduction_band_bottom_eV": 0.08, "top_and_bottom_have_opposite_spins": false}, "ground_state": {"method": "r²SCAN", "program": "our DFT code", "energy_above_hull_meV_per_atom": 46, "magnetic_order": "ferromagnetic"}, "notes_on_the_results": {"notes": ["The remaining notes are on the crystal's structure and ground state.", "Calculated moments can open a gap as narrow as this crystal's in one that is really a metal, as r²SCAN's do in TaSe₂, though a real gap may also be wider."]}, "run_times": {"this_property": ["Our DFT code, r²SCAN single point with density of states (9 atoms, 8×8×8 k-mesh, 16×16×16 k-mesh for the density of states, spin-polarised): 5 s on 16 vCPUs (AMD EPYC)."]}}